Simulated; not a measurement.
{"formula": "HgCd2Se3", "space_group": "Cc", "property": "point defect", "of": {"defect": "Se vacancy", "site": ["Se", "4a", 0.3732, 0.4159, 0.1234]}, "method": {"name": "r²SCAN+rVV10 supercell at one k-point, searched from several starting structures in PBEsol, corrected for its size, and set against HSE06's band edges", "program": "VASP 6.6.1, with our DFT code for the band edges and the permittivity, and pydefect 0.10.1 for the correction", "known_error": "Seven anion vacancies' levels were 0.6 eV from measured ones on average; formation energies were 0.5 eV off for Schottky and Frenkel pairs, nearly all in halides, and a like calculation of neutral oxygen vacancies was 0.8 eV off."}, "notes": ["Only the nearest neighbours are listed, so longer bonds may be left out.", "The remaining notes are on the crystal's structure and ground state.", "With spin–orbit coupling a gap in r²SCAN+rVV10 is usually too narrow, so it needn't be nearer the real one than the gap without."], "caution": "Some of these results are doubtful; see the notes after them.", "structure": {"cell": {"a": 7.488, "b": 12.97, "c": 7.495, "beta": 109.52}, "sites": [["Hg", "4a", 0, 0.0839, 0], ["Cd", "4a", 0.0005, 0.25, 0.5007], ["Cd", "4a", 0.4986, 0.083, 0.5007], ["Se", "4a", 0.3732, 0.4159, 0.1234], ["Se", "4a", 0.3744, 0.2486, 0.627], ["Se", "4a", 0.3773, 0.0836, 0.127]], "relaxed_in": "r²SCAN+rVV10", "starting_structure": "a calculated one from the Alexandria database"}, "values": {"host_band_gap_eV": 0.94, "stable_charges": [2, 0], "further_charges_may_be_stable": true, "transition_levels": [{"charges": "+2/0", "above_valence_band_eV": 0.67, "below_conduction_band_eV": 0.27}], "formation_energy_with_fermi_level_at_valence_band_top_eV": {"+2": 0.24, "0": 1.57}, "formation_energy_with_fermi_level_in_mid_gap_eV": 1.17, "growth_for_these_energies": {"favours_the_defect": "most", "chemical_potentials_from_elements_at_0_K_eV": {"Se": -0.51}, "in_equilibrium_with": ["the phases into which the crystal would decompose, in its place", "elemental Hg", "solid CdSe from the Materials Project"]}, "opposite_growth": {"chemical_potentials_from_elements_at_0_K_eV": {"Se": 0.0}, "in_equilibrium_with": ["the phases into which the crystal would decompose, in its place", "elemental Se"], "adds_to_formation_energy_eV": 0.51}}, "ground_state": {"method": "r²SCAN+rVV10", "program": "our DFT code", "energy_above_hull_meV_per_atom": 12, "magnetic_order": "none"}, "notes_on_the_results": {"notes": ["Charges from +2 to 0 were calculated, in a supercell of 48 atoms whose images lie 11.4 Å apart. There, at one mean-value k-point, away from Γ, VASP relaxed nine defect structures with PBEsol, and then, with r²SCAN+rVV10, the best at each charge that the defect held. A relaxation stops, often at its first step in the second functional, once it is predicted to gain under 4 meV more in the first or 8 meV in the second, and that gain is counted. One that runs out of steps may have up to 50 meV left. The size correction (after Kumagai and Oba) uses a static permittivity of 12.6 to 13.7 by axis, from our DFT code's perturbation theory with r²SCAN. That functional gives this crystal a direct gap of only 0.48 eV, so the permittivity is a rough one, from a coarse k-mesh that avoids the points of high symmetry. Of three sites it is on the one that is lowest at a charge of +2, by 0.19 and 0.20 eV in PBEsol. Its other charges were started only there, and on another site its levels may differ.", "Aligned by the mean electrostatic potential, HSE06's valence-band top lies 0.25 eV below r²SCAN+rVV10's, and its conduction-band bottom 0.26 eV above r²SCAN+rVV10's, whose gap is 0.42 eV with the supercell's settings. These values leave out spin–orbit coupling, which narrows the ground state's gap by 0.10 eV. Unless it is said below, a deep level stays put while those edges move, so its depth changes by that edge's shift.", "The level (+2/0) takes more than one electron at once (negative U), and there the charge +1 lies 0.24 eV higher by a hydrogen-like estimate.", "At a charge of +2, its 2 nearest Cd (at first 2.64 Å away) move about 0.65 Å outwards, and its 2 nearest Hg (at first 2.66 Å away) move about 0.65 Å outwards. At a charge of 0, one Hg atom nearby moves 1.0 Å towards the site, and then has 1 Hg at 2.72 Å and 3 Se at 2.81 to 2.95 Å, while one other Hg atom moves 0.9 Å towards the site.", "These energies put the crystal 12 meV per atom above its competing phases of other formulas, which is within the functional's error, so it is taken as level with them, which narrows the chemical potentials' range or fixes them.", "No run was made at a negative charge, since the search stops where PBEsol shows no level of the defect's own for more electrons, so such a state isn't ruled out.", "The remaining notes are on the crystal's structure and ground state.", "In r²SCAN+rVV10, a gap as narrow as this crystal's is often half the real one, or less."]}, "run_times": {"this_property": ["Our DFT code, r²SCAN single point, 2 runs (12 atoms): 16 s (3×3×3 k-mesh) and 46 s (5×5×5 k-mesh) on 4 vCPUs (AMD EPYC).", "Our DFT code, r²SCAN single point with band energies (12 atoms, 84 k-points, bands at 136 k-points): 34 s on 16 vCPUs (AMD EPYC).", "Our DFT code, r²SCAN single point with band energies, 2 runs (12 atoms): 28 s (63 k-points, bands at 4 k-points) and 34 s (84 k-points, bands at 5 k-points) on 4 vCPUs (AMD EPYC).", "Our DFT code, HSE06 single point (12 atoms, 60 k-points): 2.1 min on 32 vCPUs (AMD EPYC).", "Our DFT code, r²SCAN DFPT permittivity and Born charges with their ground state (12 atoms, 3×3×3 k-mesh): 4.6 min on 16 vCPUs (AMD EPYC).", "Our DFT code, r²SCAN DFPT Γ-point phonons with their ground state (12 atoms, 3×3×3 k-mesh): 34 min on 16 vCPUs (AMD EPYC).", "pydefect, finite-size charge corrections, 8 runs: 2 to 3 s each on 4 vCPUs (AMD EPYC), summing to 18 s.", "Its runs, timed or not, include those on the perfect crystal, and any on an element, but not those behind its hull of competing phases."]}}